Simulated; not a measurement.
{"property": "hyperfine couplings of a paramagnetic defect, as ESR and ENDOR would see them", "host": "4H-SiC", "formula": "SiC", "defect": "C on a site of Si next to an interstitial H", "symbol": "C_Si–H_i", "charge": 0, "spin_S": "1/2", "lies_on": "the hexagonal site of Si", "method": "Every coupling is calculated by DFT, and not measured, in the plane-wave PAW program VASP 6.6.1 (a patched build), with the tensors as in Szász, Hornos, Marsman and Gali (Phys. Rev. B 88, 075202). Each is under its method's name: the screened hybrid HSE06; DD-PBE0, an unscreened hybrid with a share of 1/ε∞ = 0.151 of exact exchange (with ε∞ from r²SCAN in our DFT code); the meta-GGA r²SCAN; or the GGA PBEsol. With less exact exchange a trapped carrier tends to spread further. The cell has 160 sites, on r²SCAN's lattice from our DFT code, with the Γ point alone, a cutoff of 400 eV and the PAW files C, H and Si_GW. The starting structure and the spin came from an earlier search over sites, shapes and spins, in r²SCAN and HSE06 in our DFT code. HSE06 relaxed it at that spin, aiming at forces under 0.05 eV/Å. Each method was then made self-consistent at that one structure and spin, from HSE06's orbitals. To show the one k-point's error, which is probably smaller in the hybrids, PBEsol was also run on a 2×2×2 Monkhorst–Pack mesh. The contact term includes VASP's perturbative term for the core's polarisation at C, which VASP finds with a GGA's potential in every method. It leaves out the frozen core's polarisation at Si. The calculation is scalar-relativistic, with no spin–orbit coupling, and so has no g shift and no orbital term. It has no vibrations either. Nuclear spins, moments and abundances are from EasySpin's table, after Stone (IAEA INDC(NDS)-0658 and 0650).", "lab_check": "For nuclei other than transition-metal guests' own, the method passed its check against 73 measured couplings of 45 centres: HSE06's median error in a coupling's size was 7%, with 65 within 30%. DD-PBE0's was 7%, r²SCAN's 10% and PBEsol's 19%. HSE06's median error in 16 measured quadrupole couplings' sizes was 8%, and 58 of 71 centres had the point group of their source's model. Signs weren't checked, and many of the measured values were read from abstracts or from others' tables. Another 8 measured centres have no finished calculation.", "known_error": "In tests in HSE06 on a few centres, the largest coupling of the atom with the most spin changed by up to 7% in a cell twice as large (5 centres, in SiC, AlN, Si₃N₄ and HfO₂), by up to 3% with a higher cutoff and finer grids (9 centres), and by under 1% when relaxed further (10). In the first two of those tests, weaker couplings changed by up to 11% and 6%. All of those were at the Γ point. For five more centres in smaller cells of InGaZnO₄, In₂O₃ and ZnO, three of them at a mean-value point, the higher cutoff and finer grids changed none by over 4%. In narrower gaps the spin reaches further, and the errors are larger: for Se⁺ in Si, in PBEsol, 512 sites on a mesh changed the nearest Si's coupling by about 20%, and a weaker one by over a factor of two. Each PAW file was tested on a few small radicals or free ions, against all-electron X2C in PySCF in the same functional, with the coupling's operator by our own code. Each isotope below has VASP's error in a for the worst test with s-like spin, and for the worst with pure p or d spin, whose a comes from polarisation alone, where there was such a test. Those errors are percentages of the all-electron HSE06 value, and a positive one lies on the side away from zero. With p or d spin, much of r²SCAN's and PBEsol's difference from HSE06 in a is this error in the core's treatment, so b and the atoms' spins compare the functionals more fairly. The field gradients weren't tested in that way. Quadrupole couplings of B, Zn, Ga, Ge and In may be somewhat off. Searching 61 defects again, with three times the random moves, found a lower state at 7 of their 183 stable charges (4%).", "definitions": "Couplings are for H = S·A·I, with the state's whole spin S, and include the sign of the isotope's magnetic moment. The isotropic part a is the contact term. The axial part b is half of the dipolar principal value of largest size, so an axial tensor has a + 2b along its axis and a − b across it. At g = 2, 28.0 MHz splits a line by 1 mT. Vzz is the electric field gradient's principal value of largest size, and η is |Vxx − Vyy|/|Vzz|. In the methods other than HSE06, b and Vzz are from the principal values whose axes lie nearest to HSE06's. An atom's spin is the net spin, in electrons, of all the space that is nearer to it than to any other atom, so a vacancy's is shared among its neighbours. The parts by angular momentum are those within its PAW sphere, which misses much of a diffuse orbital and can take in some of a neighbour's. Places are in Å from the defect's middle. They and the axes are in the Cartesian frame of the primitive cell below. A small v is a vacancy.", "structure_in_HSE06": {"in_words": "One C lies 0.60 Å from a 4-fold site of Si, with 3 C at 1.57 Å and 1 H at 1.65 Å. One H lies between the sites, with 1 C at 1.09 Å. Those two atoms are 1.65 Å apart.", "atoms_as_element_x_y_z_spin": ["C 0.00 -0.78 0.28 0.52", "H 0.00 0.78 -0.28 0.05", "C 0.00 1.81 -0.63 0.05", "C 0.00 -0.35 1.78 0.00", "C 1.36 -1.09 -0.44 0.02", "C -1.36 -1.10 -0.44 0.02", "Si 0.00 1.64 -2.47 0.00", "Si -1.55 2.53 0.06 0.00", "Si 1.56 2.53 0.06 0.00", "Si 1.52 -2.90 0.10 0.04", "Si -1.52 -2.91 0.10 0.04"]}, "spin_on_all_atoms_by_element": {"HSE06": {"C": 0.71, "H": 0.05, "Si": 0.23}, "DD-PBE0": {"C": 0.71, "H": 0.05, "Si": 0.24}, "r²SCAN": {"C": 0.71, "H": 0.05, "Si": 0.24}, "PBEsol": {"C": 0.69, "H": 0.05, "Si": 0.27}, "PBEsol on the mesh": {"C": 0.69, "H": 0.05, "Si": 0.26}}, "isotopes": {"¹³C": {"I": "1/2", "γ/2π_MHz/T": 10.708, "natural_abundance_percent": 1.07, "tests_on_radicals": {"with s-like spin": {"all_electron_a_in_HSE06_MHz": 288, "VASP's_error_percent": {"HSE06": 1, "r²SCAN": 9, "PBEsol": 5}}, "with pure p spin": {"all_electron_a_in_HSE06_MHz": 83.2, "VASP's_error_percent": {"HSE06": 5, "r²SCAN": 40, "PBEsol": 19}}, "VASP's_error_in_b_in_HSE06_percent": 3}}, "¹H": {"I": "1/2", "γ/2π_MHz/T": 42.577, "natural_abundance_percent": 99.9885, "tests_on_radicals": {"with s-like spin": {"all_electron_a_in_HSE06_MHz": 1440, "VASP's_error_percent": {"HSE06": 0, "r²SCAN": 1, "PBEsol": 0}}}}, "²⁹Si": {"I": "1/2", "γ/2π_MHz/T": -8.465, "natural_abundance_percent": 4.6832, "tests_on_radicals": {"with s-like spin": {"all_electron_a_in_HSE06_MHz": -416, "VASP's_error_percent": {"HSE06": 1, "r²SCAN": -5, "PBEsol": 2}}, "with pure p spin": {"all_electron_a_in_HSE06_MHz": -145, "VASP's_error_percent": {"HSE06": 3, "r²SCAN": -15, "PBEsol": 8}}, "VASP's_error_in_b_in_HSE06_percent": -1}}}, "about_the_shells": "No symmetry was imposed on the runs. The approximate point group has those of the crystal's operations that keep the nearby atoms within 0.07 Å (0.2 Å in a flexible network, if its bonds match), and the main spins and their couplings within 15%, in HSE06 or on a mesh if one was run. Spins and tensors are averaged over it, since the supercell and its k-point often have less symmetry than the defect. Where they split like nuclei by more than that, the group found is too low. A shell is the nuclei of one element that lie about as far from the defect's middle and whose principal values match within about 5% of the largest, by symmetry or by chance. Its values are their mean, and its place, neighbours and axis are those of one of them. Only the defect's own atoms, those with the most spin and the most strongly coupled are given, and none that lies nearly as close to the defect's image in the next cell. The values are for one frozen structure, whose spin can be gathered on fewer atoms than ESR finds. A real centre that hops or tunnels between like distortions shows their average, and one on another of the host's sites may differ.", "approximate_point_group": "Cs", "shells": [{"nucleus": "¹³C", "count": 1, "role": "the defect's own and the one with the most spin in HSE06", "place_Å": "0.00 -0.78 0.28", "neighbours": "3 C at 1.57 Å and 1 H at 1.65 Å", "spin_on_each_atom": {"HSE06": 0.524, "DD-PBE0": 0.499, "r²SCAN": 0.529, "PBEsol": 0.432, "PBEsol on the mesh": 0.438}, "spin_in_its_sphere_in_HSE06": {"s": 0.026, "p": 0.334}, "isotropic_a_MHz": {"HSE06": 103, "DD-PBE0": 89.3, "r²SCAN": 153, "PBEsol": 63.1, "PBEsol on the mesh": 63.6}, "core's_part_of_a_in_HSE06_MHz": -74.2, "axial_b_MHz": {"HSE06": 61.4, "DD-PBE0": 59.1, "r²SCAN": 64.7, "PBEsol": 51.0, "PBEsol on the mesh": 51.7}, "principal_values_in_HSE06_MHz": [226, 41.9, 41.8], "axis_of_b_in_HSE06": "0.00 0.95 -0.31"}, {"nucleus": "¹H", "count": 1, "role": "the defect's own", "place_Å": "0.00 0.78 -0.28", "from_the_nearest_atom_with_the_most_spin_Å": 1.65, "neighbours": "1 C at 1.09 Å", "spin_on_each_atom": {"HSE06": 0.054, "DD-PBE0": 0.053, "r²SCAN": 0.053, "PBEsol": 0.05, "PBEsol on the mesh": 0.049}, "spin_in_its_sphere_in_HSE06": {"s": -0.007, "p": 0.01}, "isotropic_a_MHz": {"HSE06": -29.4, "DD-PBE0": -24.7, "r²SCAN": -29.2, "PBEsol": -11.7, "PBEsol on the mesh": -11.9}, "axial_b_MHz": {"HSE06": 23.2, "DD-PBE0": 22.1, "r²SCAN": 23.8, "PBEsol": 18.9, "PBEsol on the mesh": 19.2}, "principal_values_in_HSE06_MHz": [-52.7, -52.5, 16.9], "axis_of_b_in_HSE06": "0.00 0.94 -0.33"}, {"nucleus": "²⁹Si", "count": 1, "place_Å": "0.00 1.52 2.49", "from_the_nearest_atom_with_the_most_spin_Å": 3.19, "neighbours": "4 C at 1.88 to 2.00 Å", "spin_on_each_atom": {"HSE06": 0.037, "DD-PBE0": 0.038, "r²SCAN": 0.039, "PBEsol": 0.037, "PBEsol on the mesh": 0.037}, "spin_in_its_sphere_in_HSE06": {"s": 0.009, "p": 0.018, "d": 0.001}, "isotropic_a_MHz": {"HSE06": -81.6, "DD-PBE0": -82.0, "r²SCAN": -88.5, "PBEsol": -82.5, "PBEsol on the mesh": -88.1}, "axial_b_MHz": {"HSE06": -6.35, "DD-PBE0": -6.31, "r²SCAN": -6.35, "PBEsol": -6.08, "PBEsol on the mesh": -5.89}, "principal_values_in_HSE06_MHz": [-94.3, -75.4, -75.1], "axis_of_b_in_HSE06": "0.00 0.90 0.43"}, {"nucleus": "²⁹Si", "count": 2, "place_Å": "1.52 -2.90 0.10", "from_the_nearest_atom_with_the_most_spin_Å": 2.62, "neighbours": "4 C at 1.88 to 1.90 Å", "spin_on_each_atom": {"HSE06": 0.035, "DD-PBE0": 0.036, "r²SCAN": 0.034, "PBEsol": 0.038, "PBEsol on the mesh": 0.036}, "spin_in_its_sphere_in_HSE06": {"s": 0.006, "p": 0.007, "d": 0.007}, "isotropic_a_MHz": {"HSE06": -61.3, "DD-PBE0": -60.8, "r²SCAN": -64.6, "PBEsol": -59.3, "PBEsol on the mesh": -53.5}, "axial_b_MHz": {"HSE06": -3.47, "DD-PBE0": -3.41, "r²SCAN": -3.6, "PBEsol": -3.13, "PBEsol on the mesh": -2.98}, "principal_values_in_HSE06_MHz": [-68.3, -58.6, -57.1], "axis_of_b_in_HSE06": "0.33 0.84 -0.44"}, {"nucleus": "¹³C", "count": 1, "place_Å": "0.00 1.81 -0.63", "from_the_nearest_atom_with_the_most_spin_Å": 2.74, "neighbours": "1 H at 1.09 Å and 3 Si at 1.85 Å", "spin_on_each_atom": {"HSE06": 0.049, "DD-PBE0": 0.047, "r²SCAN": 0.051, "PBEsol": 0.041, "PBEsol on the mesh": 0.044}, "spin_in_its_sphere_in_HSE06": {"s": 0.007, "p": 0.032}, "isotropic_a_MHz": {"HSE06": 44.9, "DD-PBE0": 44.0, "r²SCAN": 47.2, "PBEsol": 42.8, "PBEsol on the mesh": 37.2}, "core's_part_of_a_in_HSE06_MHz": -5.66, "axial_b_MHz": {"HSE06": 6.0, "DD-PBE0": 5.75, "r²SCAN": 6.29, "PBEsol": 4.85, "PBEsol on the mesh": 5.47}, "principal_values_in_HSE06_MHz": [56.9, 38.9, 38.9], "axis_of_b_in_HSE06": "0.00 0.94 -0.35"}, {"nucleus": "²⁹Si", "count": 2, "place_Å": "-2.99 -0.20 0.11", "from_the_nearest_atom_with_the_most_spin_Å": 3.05, "neighbours": "4 C at 1.88 to 1.94 Å", "spin_on_each_atom": {"HSE06": 0.015, "DD-PBE0": 0.015, "r²SCAN": 0.015, "PBEsol": 0.016, "PBEsol on the mesh": 0.016}, "spin_in_its_sphere_in_HSE06": {"s": 0.003, "p": 0.004, "d": 0.002}, "isotropic_a_MHz": {"HSE06": -22.5, "DD-PBE0": -23.1, "r²SCAN": -24.3, "PBEsol": -25.0, "PBEsol on the mesh": -23.0}, "axial_b_MHz": {"HSE06": -1.65, "DD-PBE0": -1.63, "r²SCAN": -1.73, "PBEsol": -1.51, "PBEsol on the mesh": -1.5}, "principal_values_in_HSE06_MHz": [-25.9, -21.3, -20.5], "axis_of_b_in_HSE06": "0.86 -0.20 -0.47"}, {"nucleus": "¹³C", "count": 1, "place_Å": "0.00 -0.35 1.78", "from_the_nearest_atom_with_the_most_spin_Å": 1.57, "neighbours": "1 C at 1.57 Å and 3 Si at 1.91 to 2.00 Å", "spin_on_each_atom": {"HSE06": 0.001, "DD-PBE0": 0.004, "r²SCAN": -0.004, "PBEsol": 0.014, "PBEsol on the mesh": 0.013}, "spin_in_its_sphere_in_HSE06": {"s": -0.004, "p": -0.015}, "isotropic_a_MHz": {"HSE06": -22.1, "DD-PBE0": -19.3, "r²SCAN": -19.3, "PBEsol": -14.0, "PBEsol on the mesh": -13.8}, "core's_part_of_a_in_HSE06_MHz": 2.58, "axial_b_MHz": {"HSE06": -0.57, "DD-PBE0": -0.7, "r²SCAN": -0.35, "PBEsol": -1.04, "PBEsol on the mesh": -0.96}, "principal_values_in_HSE06_MHz": [-23.2, -21.8, -21.2], "axis_of_b_in_HSE06": "1.00 0.00 0.00"}, {"nucleus": "¹³C", "count": 2, "place_Å": "3.06 -3.75 -0.55", "from_the_nearest_atom_with_the_most_spin_Å": 4.35, "neighbours": "4 Si at 1.88 to 1.89 Å", "spin_on_each_atom": {"HSE06": 0.018, "DD-PBE0": 0.018, "r²SCAN": 0.018, "PBEsol": 0.02, "PBEsol on the mesh": 0.02}, "spin_in_its_sphere_in_HSE06": {"s": 0.003, "p": 0.009}, "isotropic_a_MHz": {"HSE06": 19.7, "DD-PBE0": 20.3, "r²SCAN": 21.0, "PBEsol": 22.3, "PBEsol on the mesh": 21.9}, "core's_part_of_a_in_HSE06_MHz": -1.27, "axial_b_MHz": {"HSE06": 1.65, "DD-PBE0": 1.68, "r²SCAN": 1.67, "PBEsol": 1.74, "PBEsol on the mesh": 1.88}, "principal_values_in_HSE06_MHz": [23.0, 18.0, 18.0], "axis_of_b_in_HSE06": "0.72 -0.65 -0.22"}], "agreement_between_methods": {"about": "Each is against HSE06. The overlap is 1 − Σ|s − s′|/Σ(|s| + |s′|) over all atoms, and is 1 where their spins are the same. The counts and the mean are over the shells above that have a principal value of 5 MHz or more in HSE06, and the mean is of the changes' sizes, in the principal value whose axis lies nearest to that of HSE06's largest.", "DD-PBE0": {"overlap_of_the_atoms'_spins": 0.97, "shells_with_the_same_sign_of_a": "8 of 8", "same_strongest_shell": true, "mean_change_in_the_largest_principal_value_percent": 5}, "r²SCAN": {"overlap_of_the_atoms'_spins": 0.98, "shells_with_the_same_sign_of_a": "8 of 8", "same_strongest_shell": true, "mean_change_in_the_largest_principal_value_percent": 9}, "PBEsol": {"overlap_of_the_atoms'_spins": 0.9, "shells_with_the_same_sign_of_a": "8 of 8", "same_strongest_shell": true, "mean_change_in_the_largest_principal_value_percent": 16}}, "host_crystal": {"space_group": "P6_3mc", "primitive_cell_Å": ["3.0779 0.0000 0.0000", "-1.5390 2.6655 0.0000", "0.0000 0.0000 10.0772"], "supercell_matrix": [[0, 4, 0], [2, -1, -1], [-5, -2, 0]], "nearest_image_Å": 12.3}, "run_times": ["a rough start in PBEsol or PBEsol+U, an HSE06 relaxation, and the couplings in HSE06 and then in the three other methods, and in PBEsol on a mesh, in VASP (161 atoms): 1,839 s on 16 vCPUs (Intel Xeon)."]}